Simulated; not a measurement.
{"formula": "CuSCN", "space_group": "R3m", "property": "point defect", "of": {"defect": "interstitial N"}, "method": {"name": "HSE06 supercell at one k-point, with the atoms held where r²SCAN left them after a search in PBEsol, and corrected for its size", "program": "VASP 6.6.1, with our DFT code for the band gap and the permittivities, and pydefect 0.10.1 for the correction", "known_error": "This sort of defect wasn't checked systematically, but donors' levels deeper than 0.1 eV were 0.3 eV from measured ones on average, and anion vacancies' 0.5 eV."}, "notes": ["Charges from +1 to −3 were calculated, in a supercell of 48 atoms whose images lie 9.6 Å apart. There, at one mean-value k-point, away from Γ, VASP relaxed 20 defect structures with PBEsol, and then, with r²SCAN, the best at each charge that the defect held. A relaxation stops, often at its first step in the second functional, once it is predicted to gain under 4 meV more in the first or 8 meV in the second, and that gain is counted. One that runs out of steps may have up to 50 meV left. The size correction (after Kumagai and Oba) uses a static permittivity of 4.8 to 6.4 by axis.", "VASP then ran HSE06 on six of the defect's structures and on the perfect cell, with the atoms held. Those are the states that were stable in r²SCAN or might become so, and the hybrid hasn't tested any other charge. The valence-band top is the perfect cell's highest level, moved by r²SCAN's step from its k-point to the true top, and the gap of 3.4 eV is HSE06's by our DFT code.", "Each charge's spin was chosen at a k-point that splits degenerate levels, and in PBEsol unless another came close there, so a higher one may be the true one. Only its likeliest places were calculated, so a lower one may have been missed. Only the nearest neighbours are listed, so longer bonds may be left out.", "The remaining notes are on the crystal's structure and ground state.", "r²SCAN puts Cu's and Ag's filled d levels too high, so such a compound's gap is typically 0.6 to 1.1 eV too narrow, and can close."], "caution": "Some of these results are doubtful; see the notes after them.", "structure": {"cell": {"a": 3.788, "c": 16.377}, "sites": [["Cu", "3a", 0, 0, 0], ["C", "3a", 0, 0, 0.1862], ["N", "3a", 0, 0, 0.115], ["S", "3a", 0, 0, 0.2876]], "relaxed_in": "r²SCAN", "starting_structure": "a calculated one from the Materials Project"}, "values": {"host_band_gap_eV": 3.42, "stable_charges": [0, -1, -2, -3], "transition_levels": [{"charges": "0/-1", "above_valence_band_eV": 1.05, "below_conduction_band_eV": 2.37}, {"charges": "-1/-2", "above_valence_band_eV": 1.8, "below_conduction_band_eV": 1.62}, {"charges": "-2/-3", "above_valence_band_eV": 2.36, "below_conduction_band_eV": 1.06}]}, "ground_state": {"method": "r²SCAN", "program": "our DFT code", "energy_above_hull_meV_per_atom": 286, "magnetic_order": "none"}, "notes_on_the_results": {"notes": ["As the Fermi level rises through the gap, the defect's charge goes from 0 to −1, then −2, then −3. (0/−1) lies 1.05 eV above the valence-band top and 2.37 eV below the conduction-band bottom. (−1/−2) lies 1.80 eV above the valence-band top and 1.62 eV below the conduction-band bottom. (−2/−3) lies 2.36 eV above the valence-band top and 1.06 eV below the conduction-band bottom. No positive state was found to be stable in the gap (though the crossing (+1/0) lies only 0.19 eV inside the valence band).", "Counting from the valence-band top, the study from r²SCAN's energies, in the same gap, has (+1/0) at 0.22 eV; (0/−1) at 1.04 eV; (−1/−2) at 1.80 eV; (−2/−3) at 2.31 eV.", "At a charge of −3, it has 3 C at 1.45 Å, and 3 C atoms have moved 0.7 to 0.8 Å towards it. At a charge of −2, with one unpaired electron and 68% of the atoms' spin on one N and one Cu, it has 3 C at 1.41 to 1.48 Å, and 3 C atoms have moved 0.7 to 0.8 Å towards it. At a charge of −1, it has 1 C at 1.31 Å and 1 Cu at 1.94 Å, and one N atom has moved 1.1 Å away from it. At a charge of 0, with one unpaired electron and 42% of the atoms' spin on one N, it has 1 S at 1.58 Å and 2 Cu at 1.89 to 1.92 Å, and one S atom has moved 0.9 Å away from it.", "At a charge of −2, HSE06 leaves a force of 1.3 eV/Å, net of any in the perfect cell, on an atom, so that state might gain up to some tenths of an eV by relaxing.", "HSE06 often makes so wide a gap too narrow, by a few tenths of an eV or, in the widest, by over 2 eV, so levels may lie further from one edge or both than is given, and one just inside the true gap may be missed."]}, "run_times": {"this_property": ["Our DFT code, r²SCAN single point (4 atoms, 196 k-points): 5 s on 4 vCPUs (Intel Xeon Platinum 8259CL).", "Our DFT code, HSE06 single point with band energies (4 atoms, 196 k-points, bands at 1 k-point): 9 s on 16 vCPUs (AMD EPYC).", "Our DFT code, r²SCAN single point with band energies (4 atoms, 320 k-points, bands at 4 k-points): 3 s on 4 vCPUs (Intel Xeon 6975P-C).", "Our DFT code, r²SCAN DFPT Γ-point phonons, permittivity and Born charges with their ground state (4 atoms, 196 k-points, further k-points of its own for the field's response): 38 s on 4 vCPUs (Intel Xeon Platinum 8259CL).", "pydefect, finite-size charge corrections, 36 runs: 2 to 5 s each on 4 vCPUs, summing to 93 s.", "Its runs, timed or not, include those on the perfect crystal, and the semilocal search for the defect's structures."]}}